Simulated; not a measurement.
{"step": "MoO2(C2H5)Cl* → MoO2(C2H4)Cl* + H*", "face": "Mo(110)", "about": "Part of a network of reactions for the thermal atomic layer deposition of Mo on itself. The slab was cut from the crystal at rev-vdW-DF2's lattice (a = 3.149 Å), and is 6.7 Å thick, with its lowest 50% of atoms held. In rev-vdW-DF2's tests of this slab with Cl, CO and an adatom, a finer k-mesh than the energies' moved an energy of adsorption by up to 0.03 eV (1.5%), a wider cell (where the site was the same) by 0.02 eV (0.8%), and more held layers by 0.02 eV (0.9%), where the percentages are of those energies' mean size. ", "method": "Plane-wave PAW DFT in our DFT code. rev-vdW-DF2 made the structures and vibrations, from starts that learned potentials proposed, and r²SCAN+rVV10, optB88-vdW and RPBE are single points on those structures. optB88-vdW is close kin to rev-vdW-DF2, so their agreement shows little, and RPBE has no dispersion, so it binds large fragments too weakly. A star marks what is adsorbed. Each fragment is alone in its cell on a clean face, where a film that grows is crowded and rough. Energies are electronic, with no zero-point energy unless they say so. The slab is Mo64, with its lowest 32 atoms held, in a cell of 1.12 nm² by 25 Å, with a dipole correction. Its k-mesh is 2×2 shifted for structures and 3×3 for energies, which are extrapolated from a Gaussian smearing of 0.2 eV. Each energy had a search for lower electronic states. rev-vdW-DF2's also tested for a magnet, and the other methods have spin only where it found one. Wavenumbers are with the slab held still, so by the reduced mass the stretch of a bond to one of its atoms is too low, by up to about half where that atom is much the lighter. Reactants and products are each at their lowest found, and apart, from runs that aren't among those timed here. Atoms count as bonded within 1.22 times the sum of their covalent radii plus 0.1 Å, and hollows of different stacking aren't told apart.", "search": "The learned potential PET-MAD began 18 scans and 40 guesses with the bonds half made, and refined the lowest, which it also tried at 24 other places. Another learned potential climbed from 32 copies of the lowest tops. DFT tried 4 of the lowest paths, and a lower one may exist. Moves between sites and conformers are taken to be faster than the step. One calculator jumped between all these structures, which is the likely cause of any warning on its trajectory's energy.", "known_errors": ["Against 15 barriers of small molecules on Ru, Rh, Ir and NiAl, derived from measurements (three are those of functionals that match molecular beams, one of them RPBE), the mean absolute error was 0.41 eV (46% of the mean size) in rev-vdW-DF2, 0.50 (55%) in r²SCAN+rVV10, 0.35 (39%) in optB88-vdW and 0.16 (18%) in RPBE. On average rev-vdW-DF2 put the 7 from the gas 0.56 eV (77%) too low, the 5 splittings on the surface 0.29 eV (31%) too low and the 3 recombinations 0.28 eV (22%) too high. In rev-vdW-DF2, 29 differences between them of over 0.2 eV (0.87 on average) were 58% off, and 86% had the right sign. So rev-vdW-DF2 missed our pass mark (0.2 eV and 25%, with differences under 50% off and 85% right in sign). RPBE met it. Trends between faces are barely tested. No measured case had a halogen, a precursor or a large ligand, or was on Mo or a silicide.", "In all 26 whole reactions that were checked against tabulated enthalpies (of metal halides, carbonyls and RuO₄), all four methods put the way from the gaseous precursor to the film too far uphill, by a mean 1.6 to 1.9 eV a molecule (47% to 57% of the mean size). Their spread doesn't show this error, and how it's shared among the steps is unknown.", "A random 162 steps were searched again on PET-MAD alone, about three times as hard and from another seed. In rev-vdW-DF2 its top was over 0.1 eV lower (about 14% of a typical barrier) in 24, and that much higher in 11. Only 10 of the lower ones were converged saddles that lead to the products, and those were at most 0.5 eV lower.", "As a test of the program alone, VASP made r²SCAN+rVV10 single points on the same structures for 1099 steps of smaller fragments without spin. Its barriers differed from our DFT code's by a mean 0.004 eV (0.6% of their mean size), and by at most 0.03."], "outcome": "The top is a saddle that was converged on DFT's forces, with a negative curvature along its mode. DFT relaxations from its two sides gave the structures before and after it. Those could stop at 0.05 eV/Å, so either may be a shelf and no true minimum.", "top_above_the_reactants_eV": {"rev-vdW-DF2": 0.67, "r²SCAN+rVV10": 0.71, "optB88-vdW": 0.73, "RPBE": 0.8, "range": "0.13 eV, 18% of their mean size (0.06 eV without RPBE)"}, "reaction_energy_eV": {"rev-vdW-DF2": -0.7, "r²SCAN+rVV10": -0.77, "optB88-vdW": -0.6, "RPBE": -0.42, "range": "0.35 eV, 56% of their mean size (0.17 eV without RPBE)", "signs": "agree"}, "rates": {"about": "By transition-state theory, at kT/h over the highest in free energy of the top and the two sides, with no tunnelling, diffusion or count of equivalent paths. Where two fragments meet, a constant is per site, and is to be multiplied by both coverages. The adsorbate's atoms vibrate harmonically on a rigid slab, with imaginary modes and those under 50 cm⁻¹ raised to that, which understates the entropy of what is loosely bound.", "°C": [200, 300, 400], "forward": {"rev-vdW-DF2_zero_point_change_to_the_top_eV": -0.12, "rev-vdW-DF2_prefactor_over_the_top_at_300_°C_per_s": "3.7e+12", "log10_rate_constant_per_s": {"rev-vdW-DF2": [6.6, 7.7, 8.4], "r²SCAN+rVV10": [6.2, 7.3, 8.2], "optB88-vdW": [6.0, 7.2, 8.0], "RPBE": [5.2, 6.5, 7.5], "range": [1.4, 1.2, 0.9], "range_without_RPBE": [0.6, 0.5, 0.4]}}, "backward": {"rev-vdW-DF2_zero_point_change_to_the_top_eV": 0.04, "rev-vdW-DF2_prefactor_over_the_top_at_300_°C_per_s": "4.8e+13", "log10_rate_constant_per_s": {"rev-vdW-DF2": [-1.4, 1.3, 3.2], "r²SCAN+rVV10": [-2.6, 0.3, 2.4], "optB88-vdW": [-1.0, 1.6, 3.5], "RPBE": [0.2, 2.6, 4.3], "range": [2.8, 2.3, 1.9], "range_without_RPBE": [1.6, 1.3, 1.1]}}}, "in_rev-vdW-DF2": {"apart": {"MoO2(C2H5)Cl*": "Mo to 4 Mo; C to 1 Mo; H to 1 Mo; Cl to 3 Mo; O to 3 Mo (×2)", "MoO2(C2H4)Cl*": "Mo to 4 Mo; C to 1 Mo; C to 3 Mo; H to 1 Mo; Cl to 2 Mo; O to 3 Mo (×2)", "H*": "H to 3 Mo"}, "along_the_path": {"before": {"eV_against_the_top_on_the_structures_mesh": -0.1, "parting_C5–H6_Å": 1.18, "bonded": "Mo to 4 Mo; C to 1 Mo (×2); H to 1 Mo; Cl to 2 Mo; O to 3 Mo (×2)"}, "top": {"eV_against_the_top_on_the_structures_mesh": 0.0, "parting_C5–H6_Å": 1.48, "bonded": "Mo to 4 Mo; C to 1 Mo (×2); H to 2 Mo; Cl to 2 Mo; O to 3 Mo (×2)"}, "after": {"eV_against_the_top_on_the_structures_mesh": -1.14, "parting_C5–H6_Å": 2.55, "bonded": "Mo to 4 Mo; C to 3 Mo; C to 2 Mo; H to 3 Mo; Cl to 1 Mo; O to 3 Mo (×2)"}}, "at_the_top": {"bonds_to_the_slab_Å": {"Mo1–Mo(s)": [2.48, 2.56, 2.62, 2.88], "C2–Mo(s)": [2.32], "C5–Mo(s)": [2.36], "H6–Mo(s)": [1.87, 2.15], "Cl9–Mo(s)": [2.66, 2.72], "O10–Mo(s)": [2.1, 2.15, 2.16], "O11–Mo(s)": [2.11, 2.13, 2.17]}, "own_bonds_Å": {"Mo1–C2": 2.34, "Mo1–H3": 2.13, "C2–C5": 1.47, "Mo1–Cl9": 2.54, "Mo1–O10": 2.16, "Mo1–O11": 2.13}, "bader_charge_e": -2.53, "bader_charges_e": {"Mo1": 0.86, "C2": -0.32, "C5": -0.14, "Cl9": -0.62, "O10": -1.09, "O11": -1.12}, "work_function_eV": {"clean": 4.84, "with_it": 4.16}, "d_band_centre_of_the_bonded_atoms_when_clean_eV": -0.21, "largest_move_of_a_slab_atom_Å": 0.51, "wavenumbers_cm-1": "745i 54 102 116 137 154 171 204 233 246 328 341 354 360 384 440 467 474 523 677 848 982 1006 1080 1086 1183 1347 1399 1473 2640 2963 3011 3045", "structure_Å": "Mo1 0.00 0.00 1.87; C2 1.00 -1.98 2.63; H3 0.77 -1.22 3.44; H4 0.34 -2.85 2.77; C5 2.44 -2.25 2.58; H6 3.17 -2.27 1.30; H7 2.73 -3.29 2.78; H8 3.09 -1.54 3.09; Cl9 -2.30 -0.97 2.35; O10 2.09 0.43 1.52; O11 -0.40 2.04 1.40; Mo(s) -1.00 -1.45 0.01; Mo(s) -1.85 1.26 0.06; Mo(s) 1.71 -1.43 0.50; Mo(s) 0.95 1.25 -0.05; Mo(s) 4.62 -1.45 -0.05; Mo(s) -3.66 -1.33 0.10; Mo(s) 3.58 1.08 0.11; Mo(s) -0.07 3.74 0.10"}}, "run_times": ["a search for a fragment's poses with the learned potential PET-MAD (75 atoms): 904 s on 16 vCPUs (Intel Xeon).", "a search for a step's saddles with the learned potential PET-MAD (75 atoms): 593 s on 16 vCPUs (AMD EPYC).", "rev-vdW-DF2 search for a saddle and its ends in our DFT code, with the learned potential PET-MAD choosing the steps, 2 runs (75 atoms): 753 to 2,123 s each on 16 vCPUs (AMD EPYC, Intel Xeon).", "rev-vdW-DF2 relaxation of a slab in our DFT code (64 atoms): 29 s on 16 vCPUs (AMD EPYC).", "rev-vdW-DF2 single point on a slab in our DFT code, with a search for lower electronic states, 3 runs (64 to 75 atoms): 20 to 640 s each on 16 vCPUs (AMD EPYC, Intel Xeon).", "r²SCAN+rVV10 single point on a slab in our DFT code, with a search for lower electronic states, 2 runs (64 to 75 atoms): 161 to 166 s each on 16 vCPUs (AMD EPYC).", "optB88-vdW single point on a slab in our DFT code, with a search for lower electronic states, 2 runs (64 to 75 atoms): 41 to 67 s each on 16 vCPUs (AMD EPYC).", "RPBE single point on a slab in our DFT code, with a search for lower electronic states, 2 runs (64 to 75 atoms): 45 to 59 s each on 16 vCPUs (AMD EPYC, Intel Xeon).", "searches for saddles and their ends with a learned potential, and not DFT (75 atoms): 20 s on one shared H100.", "rev-vdW-DF2 force constants of an adsorbate by finite differences in our DFT code, 2 runs (75 atoms): 575 to 1,701 s each on 16 vCPUs (AMD EPYC, Intel Xeon)."]}